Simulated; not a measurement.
{"material": "amorphous Ni₇₆P₁₄Ta₁₀", "nominal_atomic_percent": {"Ni": 76.0, "P": 14.0, "Ta": 10.0}, "how_its_cells_were_made": "The learned potential PET-MAD-S 1.6 cooled 6 melts of about 100 atoms (starting temperature 1900 to 2100 K) at 20 to 23 K/ps, with its pressure corrected to DFT's, to 45% of their starting temperature, and then to 300 K in a few ps. VASP, in r²SCAN at one k-point, with collinear spin from a ferromagnetic start, then relaxed each glass's atoms and volume at 0 K. So fast a quench leaves more disorder than a real glass has, and the composition may really crystallise or unmix.", "cell": "Number 6 of 6. One cell's values scatter about the glass's.", "atoms_in_the_cell": {"Ni": 76, "P": 14, "Ta": 10}, "structure": {"method": "A learned potential's quench, relaxed in r²SCAN by VASP.", "cubic_cell_side_angstrom": 10.43, "positions_angstrom": {"Ni": [[3.05, 0.28, 9.35], [0.37, 2.76, 8.39], [6.43, 1.35, 3.51], [0.3, 3.18, 5.84], [1.01, 5.08, 1.93], [3.34, 8.47, 2.91], [7.0, 5.67, 0.64], [1.96, 4.82, 9.79], [4.56, 1.68, 0.35], [6.88, 2.05, 9.5], [2.5, 0.7, 2.53], [8.81, 1.73, 0.59], [4.88, 6.59, 3.93], [2.02, 9.85, 4.76], [0.76, 7.0, 10.23], [2.19, 4.21, 4.79], [0.13, 1.23, 4.2], [0.08, 5.08, 8.31], [4.02, 2.93, 6.66], [5.34, 7.43, 1.53], [6.46, 2.73, 5.84], [6.5, 0.51, 1.22], [8.23, 0.27, 4.83], [2.26, 6.56, 4.0], [4.44, 2.57, 2.72], [5.3, 3.86, 10.05], [3.43, 9.0, 7.73], [3.45, 5.97, 6.03], [9.88, 6.06, 3.59], [3.85, 8.33, 9.93], [7.58, 10.15, 9.71], [6.72, 4.01, 3.72], [9.46, 9.66, 8.22], [5.15, 4.97, 1.97], [1.69, 7.98, 6.24], [7.54, 7.47, 7.64], [7.49, 0.85, 7.31], [5.89, 9.35, 7.68], [0.5, 3.04, 0.39], [4.68, 6.09, 9.98], [8.71, 6.2, 9.41], [8.76, 6.99, 5.57], [5.02, 7.11, 7.7], [8.59, 4.51, 5.21], [4.31, 4.84, 8.01], [0.9, 7.53, 2.17], [4.58, 4.2, 4.61], [5.91, 0.02, 5.57], [6.69, 5.23, 8.53], [9.91, 9.24, 0.6], [8.23, 3.34, 7.53], [9.19, 6.78, 1.33], [5.05, 1.19, 8.14], [8.74, 8.37, 3.56], [0.35, 1.07, 1.68], [3.67, 0.45, 6.33], [1.6, 2.89, 2.79], [2.09, 4.29, 7.29], [3.05, 2.72, 9.0], [1.46, 10.37, 7.17], [10.25, 7.42, 7.76], [4.39, 9.85, 1.32], [7.59, 8.47, 1.36], [6.56, 7.98, 5.32], [0.45, 9.62, 3.04], [10.05, 9.27, 5.78], [6.32, 7.9, 9.73], [0.56, 0.71, 9.67], [8.65, 2.49, 3.33], [1.36, 8.89, 8.94], [8.89, 4.44, 1.95], [8.5, 3.85, 9.95], [2.39, 1.85, 4.89], [3.19, 3.72, 0.97], [9.89, 1.13, 6.79], [4.21, 0.13, 3.84]], "P": [[4.69, 1.94, 4.84], [8.61, 2.29, 5.53], [7.94, 9.27, 6.49], [9.01, 1.48, 8.86], [8.56, 8.24, 9.68], [1.96, 2.03, 7.07], [5.35, 10.15, 9.74], [2.3, 1.72, 0.5], [0.46, 7.88, 4.35], [10.37, 3.9, 3.72], [8.64, 5.55, 7.25], [5.88, 3.23, 7.95], [3.22, 4.68, 2.96], [10.18, 5.08, 0.17]], "Ta": [[6.76, 3.04, 1.44], [7.3, 6.3, 3.1], [8.62, 0.13, 2.39], [6.03, 9.14, 3.2], [2.51, 6.7, 8.34], [4.08, 8.42, 5.47], [1.91, 9.43, 0.87], [6.13, 5.56, 6.03], [0.59, 5.74, 5.95], [2.99, 6.53, 1.21]]}}, "density": {"method": "The volume that VASP's r²SCAN gave after the learned potential's quench.", "known_error": "Against 31 measured amorphous metals it was 3% high on average, and its root-mean-square error in a change was 9%.", "g_per_cm3": 9.81}}